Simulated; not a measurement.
{"formula": "Fe3Ga", "space_group": "Fm-3m", "property": "relaxed structure and ground state", "method": {"name": "LDA", "program": "dft", "in_general": "The crystal is relaxed with density functional theory in a plane-wave PAW code, using LDA, the local density approximation, with spin. DFT starts from a learned potential's guess (PET-MAD or PET-OMat) where that lies near the starting structure, and from the starting structure too where the guess goes far. A few collinear magnetic orders are tried wherever a moment survives, and the relaxation keeps the starting symmetry unless such an order lowers it. All this is at 0 K, for perfectly ordered crystals, without zero-point energy, spin–orbit coupling, a Hubbard U or long-range dispersion forces.", "caveats": ["Its PAW files were made for PBE, and in tests two programs' LDA formation energies typically differed by 0.01 eV per atom, and by 0.02 in oxides.", "Fe–Ga crystals of this composition are usually body-centred cubic, and only partly ordered. This is their fully ordered form, in Fm-3m, with the same cubic axes."]}, "values": {"volume_Å3_per_atom": 10.94, "density_g_per_cm3": 9.0, "formation_energy_eV_per_atom": -0.012, "band_gap_eV": 0.0, "magnetic_order": "ferromagnetic", "net_spin_moment_μB_per_formula_unit": 5.55, "largest_atomic_spin_moment_μB": 2.29}, "structure": {"cell": {"a": 5.594}, "sites": [["Fe", "4a", 0, 0, 0], ["Fe", "8c", 0.25, 0.25, 0.25], ["Ga", "4b", 0.5, 0.5, 0.5]], "relaxed_in": "LDA", "starting_structure": "a calculated one from the Materials Project", "before_relaxation": {"space_group": "Fm-3m", "cell": {"a": 5.783}, "sites": [["Fe", "4a", 0, 0, 0], ["Fe", "8c", 0.25, 0.25, 0.25], ["Ga", "4b", 0.5, 0.5, 0.5]]}}, "notes_on_the_results": {"notes": ["Relaxed Fe₃Ga: space group Fm-3m, 4 atoms in the primitive cell, 10.94 Å³ per atom, 9.00 g/cm³", "Neighbours: Fe1 has 8 Fe at 2.42 Å and 6 Ga at 2.80 Å. Fe2 has 4 Ga at 2.42 Å and 10 Fe (4 at 2.42 and 6 at 2.80 Å). Ga has 14 Fe (8 at 2.42 and 6 at 2.80 Å). The shortest Ga–Ga distance is 3.96 Å.", "Formation energy: −0.012 eV per atom, from hcp Fe (space group P6_3/mmc; LDA puts this form 160 meV per atom lower than bcc Fe) and α-Ga (space group Cmce).", "Magnetism: ferromagnetic, with a net moment of 5.55 μB per formula unit (μ₀M = 1.478 T). The moments within atomic spheres, whose radii are about 0.4 of each atom's shortest bond and so grow with it, are Fe1 2.29, Fe2 1.67, Ga −0.04 μB.", "This is the lowest state found from 14 collinear starts. On the structure relaxed from parallel spins, rougher runs with fewer k-points give the states these energies in meV per Fe, by the share of pairs that are opposed: parallel, 0; 1/4 of Fe1–Fe2 at 2.42 Å, half of Fe2–Fe2 at 2.80 Å and half of Fe1–Fe1 at 3.95 Å (0.9 to 2.3 μB on Fe), +24; 1/4 of Fe1–Fe2 at 2.42 Å, 1/3 of Fe2–Fe2 at 2.80 Å and half of Fe1–Fe1 at 3.95 Å (0.9 to 2.2 μB on Fe), +42. With each relaxed and with the full k-points, the best other state lies 16.8 meV per Fe higher. The list leaves out further states, from +65 up.", "Band gap (LDA): none, so it is a metal. The density of states at the Fermi level, averaged over about 0.1 eV, is 0.86 per eV per atom. Its spin polarisation is 13%, in favour of the minority spin."]}, "run_times": {"this_calculation": ["LDA single point, 11 runs: from 6 s (4 atoms, 9×9×9 k-mesh, spin-polarised, light settings) to 32 s (16 atoms, 256 k-points, spin-polarised, light settings) on 4 vCPUs (Intel Xeon), summing to 2.1 min.", "LDA single point, 2 runs (spin-polarised): 10 s (8 atoms, 2,916 k-points) and 13 s (16 atoms, 500 k-points) on 16 vCPUs (Intel Xeon).", "LDA relaxation, 2 runs (4 atoms, spin-polarised): 12 s (1,024 k-points, 6 steps) and 27 s (17×17×17 k-mesh, 4 steps) on 4 vCPUs (Intel Xeon).", "LDA relaxation, 3 runs (spin-polarised): from 7 s (8 atoms, 500 k-points, 6 steps) to 17 s (16 atoms, 210 k-points, 9 steps) on 16 vCPUs, summing to 31 s.", "LDA single point, 6 runs (spin-polarised, light settings): from 8 s (4 atoms, 9×9×9 k-mesh) to 79 s (8 atoms, 512 k-points) on 4 vCPUs (Intel Xeon), summing to 4.0 min.", "LDA single point with band energies (4 atoms, 18×18×18 k-mesh, bands at 177 k-points, spin-polarised): 15 s on 4 vCPUs (Intel Xeon).", "Together these used 42 vCPU-minutes."]}}